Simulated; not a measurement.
{"formula": "SrSnO3", "space_group": "P4/mbm", "property": "Mössbauer parameters", "of": {"nucleus": "119Sn"}, "method": {"name": "r²SCAN", "program": "dft", "known_error": "In our tests its isomer shifts missed 27 measured ones by 0.12 mm/s on average, and its splittings were typically a quarter off, and too large for tin(II)."}, "notes": ["The parameters are for atoms at rest. Velocities are for the γ ray of 23.87 keV. The splitting has the sign of eQVzz, for the excited level's tabulated quadrupole moment Q of −132 mb (Stone, IAEA, INDC(NDS)-0833, 2021).", "The isomer shift is against CaSnO₃ or SnO₂, from the density at the nucleus by a straight line that is fitted to the measured shifts of 27 sites. How well it ranks similar crystals hasn't been tested.", "Spin–orbit coupling is left out, which can move the gradients at and beside Sn. In our tests it moved some heavy elements' by next to nothing, and Bi's in Bi₂Se₃ by over half.", "The remaining notes are on the crystal's structure and ground state.", "The gap of an oxide of Zn, Cd, In or tetravalent Sn in r²SCAN is often half the real one."], "structure": {"cell": {"a": 5.68, "c": 4.116}, "sites": [["Sr", "2c", 0, 0.5, 0.5], ["Sn", "2a", 0, 0, 0], ["O", "2b", 0, 0, 0.5], ["O", "4g", 0.2006, 0.7006, 0]], "relaxed_in": "r²SCAN", "starting_structure": "a calculated one from the Alexandria database"}, "values": {"sites": {"Sn": {"isomer_shift_mm_per_s": 0.01, "quadrupole_splitting_mm_per_s": -0.15, "Vzz_1e21_V_per_m2": 1.79, "asymmetry": 0, "Vzz_axis": "along c (towards a neighbouring O)"}}}, "ground_state": {"method": "r²SCAN", "program": "dft", "energy_above_hull_meV_per_atom": 13, "magnetic_order": "none"}, "notes_on_the_results": {"notes": ["By Löwdin's projections, Sn's valence shell holds 0.73 s and 1.50 p electrons, of which the p orbital along the axis of Vzz holds 0.50 electrons, and the two across it 0.50 each on average. These counts move charge from anions to cations, so they compare only between sites with like neighbours, and to about 0.03 electron. In our tests an imbalance of under 0.2 electron followed the gradient poorly. In a few test crystals an s electron was worth about +3.6 mm/s of shift, and a p electron −0.4.", "The remaining notes are on the crystal's structure and ground state.", "The crystal lies 13 meV per atom above another structure of this formula, a measured one (COD 9014162) in space group Pnma."]}, "run_times": {"this_property": ["r²SCAN single point with electric field gradients (10 atoms, 300 k-points): 6 s on 4 vCPUs (AMD EPYC).", "r²SCAN single point (10 atoms, 300 k-points): 7 s on 4 vCPUs (AMD EPYC).", "Together these used 52 vCPU-seconds."]}}